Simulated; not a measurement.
{"formula": "CoSeO4·5H2O", "space_group": "P-1", "property": "electric field gradients and quadrupole couplings", "method": {"name": "r²SCAN+U+rVV10 (U = 2.3 eV on Co)", "program": "dft", "known_error": "In our tests on 74 crystals, none a known magnet or with a U, 83 quadrupole couplings lay typically 10% from the measured ones, but small ones can be far off, and in four salts with nearly degenerate d orbitals Fe's Mössbauer splittings were mostly 1.6 to 3 times too large."}, "notes": ["The gradients are for atoms at rest. Vzz is the tensor's principal value of largest size. A coupling is the size of eQVzz/h, for the isotope's tabulated quadrupole moment Q (Stone, IAEA, INDC(NDS)-0833, 2021). A site's number counts its element's sites in the structure's order.", "The gradients are those of the magnetic state, whose order, uneven filling of the orbitals or slight distortion can give a site a gradient or an asymmetry that the structure's symmetry forbids. Where it makes a site's atoms differ, the largest is given. An NQR line leaves out the hyperfine field of that order, which would split it.", "Our tests had no ²H. Where water or a CH₃, NH₃ or NH₄ group turns, a measured coupling is an average, and can be far smaller.", "The remaining notes are on the crystal's structure and ground state.", "In our tests on oxides, the gap in r²SCAN with a U missed measured ones by 0.5 eV on average, and was about as often too wide as too narrow.", "r²SCAN+U+rVV10 can choose the wrong magnetic order, or give one to a crystal that really has none."], "caution": "Some of these results are doubtful; see the notes after them.", "values": {"sites": {"Co1": {"Vzz_1e21_V_per_m2": 10.2, "asymmetry": 0.27, "Vzz_axis": "at 62° to its shortest bond (to O)", "isotope": "59Co", "quadrupole_coupling_size_MHz": 103, "highest_NQR_line_MHz": 22.0}, "Co2": {"Vzz_1e21_V_per_m2": -9.48, "asymmetry": 0.85, "Vzz_axis": "at 86° to its shortest bond (to O)", "isotope": "59Co", "quadrupole_coupling_size_MHz": 96.3, "highest_NQR_line_MHz": 19.1}, "H1": {"Vzz_1e21_V_per_m2": 3.89, "asymmetry": 0.1, "isotope": "2H", "quadrupole_coupling_size_MHz": 0.269, "highest_NQR_line_MHz": 0.209}, "H2": {"Vzz_1e21_V_per_m2": 3.28, "asymmetry": 0.16, "isotope": "2H", "quadrupole_coupling_size_MHz": 0.227, "highest_NQR_line_MHz": 0.179}, "H3": {"Vzz_1e21_V_per_m2": 3.43, "asymmetry": 0.16, "isotope": "2H", "quadrupole_coupling_size_MHz": 0.237, "highest_NQR_line_MHz": 0.187}, "H4": {"Vzz_1e21_V_per_m2": 3.28, "asymmetry": 0.14, "isotope": "2H", "quadrupole_coupling_size_MHz": 0.227, "highest_NQR_line_MHz": 0.178}, "H5": {"Vzz_1e21_V_per_m2": 3.83, "asymmetry": 0.11, "isotope": "2H", "quadrupole_coupling_size_MHz": 0.264, "highest_NQR_line_MHz": 0.206}, "H6": {"Vzz_1e21_V_per_m2": 3.56, "asymmetry": 0.13, "isotope": "2H", "quadrupole_coupling_size_MHz": 0.246, "highest_NQR_line_MHz": 0.192}, "H7": {"Vzz_1e21_V_per_m2": 3.58, "asymmetry": 0.12, "isotope": "2H", "quadrupole_coupling_size_MHz": 0.248, "highest_NQR_line_MHz": 0.193}, "H8": {"Vzz_1e21_V_per_m2": 3.31, "asymmetry": 0.13, "isotope": "2H", "quadrupole_coupling_size_MHz": 0.228, "highest_NQR_line_MHz": 0.179}, "H9": {"Vzz_1e21_V_per_m2": 3.42, "asymmetry": 0.14, "isotope": "2H", "quadrupole_coupling_size_MHz": 0.236, "highest_NQR_line_MHz": 0.185}, "H10": {"Vzz_1e21_V_per_m2": 3.39, "asymmetry": 0.14, "isotope": "2H", "quadrupole_coupling_size_MHz": 0.234, "highest_NQR_line_MHz": 0.184}, "Se": {"Vzz_1e21_V_per_m2": 1.34, "asymmetry": 0.41}, "O1": {"Vzz_1e21_V_per_m2": -14.6, "asymmetry": 0.58, "isotope": "17O", "quadrupole_coupling_size_MHz": 9.01, "highest_NQR_line_MHz": 2.56}, "O2": {"Vzz_1e21_V_per_m2": -13.2, "asymmetry": 0.72, "isotope": "17O", "quadrupole_coupling_size_MHz": 8.18, "highest_NQR_line_MHz": 2.27}, "O3": {"Vzz_1e21_V_per_m2": 17.2, "asymmetry": 0.15, "isotope": "17O", "quadrupole_coupling_size_MHz": 10.6, "highest_NQR_line_MHz": 3.18}, "O4": {"Vzz_1e21_V_per_m2": -13.8, "asymmetry": 0.72, "isotope": "17O", "quadrupole_coupling_size_MHz": 8.57, "highest_NQR_line_MHz": 2.38}, "O5": {"Vzz_1e21_V_per_m2": 17.3, "asymmetry": 0.15, "isotope": "17O", "quadrupole_coupling_size_MHz": 10.7, "highest_NQR_line_MHz": 3.19}, "O6": {"Vzz_1e21_V_per_m2": -14.5, "asymmetry": 0.63, "isotope": "17O", "quadrupole_coupling_size_MHz": 8.99, "highest_NQR_line_MHz": 2.53}, "O7": {"Vzz_1e21_V_per_m2": 17.5, "asymmetry": 0.12, "isotope": "17O", "quadrupole_coupling_size_MHz": 10.8, "highest_NQR_line_MHz": 3.23}, "O8": {"Vzz_1e21_V_per_m2": -13.5, "asymmetry": 0.82, "isotope": "17O", "quadrupole_coupling_size_MHz": 8.34, "highest_NQR_line_MHz": 2.27}, "O9": {"Vzz_1e21_V_per_m2": 16.8, "asymmetry": 0.07, "isotope": "17O", "quadrupole_coupling_size_MHz": 10.4, "highest_NQR_line_MHz": 3.12}}}, "structure": {"cell": {"a": 6.16, "b": 6.263, "c": 10.449, "alpha": 76.25, "beta": 81.85, "gamma": 70.98}, "sites": [["Co", "1a", 0, 0, 0], ["Co", "1g", 0, 0.5, 0.5], ["H", "2i", 0.109, 0.1583, 0.709], ["H", "2i", 0.1052, 0.3138, 0.0949], ["H", "2i", 0.1681, 0.6217, 0.8865], ["H", "2i", 0.2244, 0.7889, 0.5108], ["H", "2i", 0.2694, 0.9393, 0.298], ["H", "2i", 0.2451, 0.6087, 0.6475], ["H", "2i", 0.3015, 0.1062, 0.3772], ["H", "2i", 0.3453, 0.1596, 0.6293], ["H", "2i", 0.3497, 0.1743, 0.8711], ["H", "2i", 0.4399, 0.898, 0.8945], ["Se", "2i", 0.3569, 0.5279, 0.2109], ["O", "2i", 0.0279, 0.7321, 0.9163], ["O", "2i", 0.1451, 0.6922, 0.5754], ["O", "2i", 0.1753, 0.7909, 0.1733], ["O", "2i", 0.1796, 0.1961, 0.6209], ["O", "2i", 0.2922, 0.4109, 0.3646], ["O", "2i", 0.3055, 0.0328, 0.9018], ["O", "2i", 0.3523, 0.3645, 0.1104], ["O", "2i", 0.3476, 0.9436, 0.3715], ["O", "2i", 0.3822, 0.4479, 0.7967]], "relaxed_in": "r²SCAN+U+rVV10 (U = 2.3 eV on Co)", "starting_structure": "a calculated one from the Materials Project"}, "ground_state": {"method": "r²SCAN+U+rVV10", "program": "dft", "energy_above_hull_meV_per_atom": 0, "magnetic_order": "ferromagnetic", "kind_of_order_is_decided_in_this_method": false}, "notes_on_the_results": {"notes": ["By Löwdin's projections, Co1's d orbitals hold 7.20 electrons, and dxy + dx²−y² − (dxz + dyz)/2 − dz² is +0.37, with z along the axis of Vzz; Co2's d orbitals hold 7.20 electrons, and dxy + dx²−y² − (dxz + dyz)/2 − dz² is −0.42, with z along the axis of Vzz. These counts move charge from anions to cations, so they compare only between sites with like neighbours, and to about 0.03 electron. A positive imbalance makes Vzz more positive, but uneven p orbitals, which aren't counted, often outweigh it.", "Where the asymmetry is near 1, Vzz's sign and axis say little.", "The remaining notes are on the crystal's structure and ground state.", "The magnetic order is undecided, since the lowest states are too close to rank with confidence.", "The electrons with a U may settle in several states, and this is the lowest that a search found in this cell."]}, "run_times": {"this_property": ["r²SCAN+U+rVV10 single point with electric field gradients (42 atoms, 108 k-points, spin-polarised): 87 s on 16 vCPUs (AMD EPYC).", "r²SCAN+U+rVV10 single point (42 atoms, 108 k-points, spin-polarised): 2.2 min on 16 vCPUs (AMD EPYC).", "Together these used 58 vCPU-minutes."]}}